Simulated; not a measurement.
{"reaction": "GaPhCl2 → GaCl2 + Ph", "what": "Loss of Ph from dichloro(phenyl)gallium as a radical, in the gas", "ligands": {"Ph": "phenyl"}, "about": "Each species is calculated as one uncharged molecule in vacuum, in its lowest form found, whatever its form in a real solid, liquid or vapour. Molecules are chosen to fill series, and some have never been made.", "series": ["Loss of Ph from MPhCl2 as a radical, in the gas", "Loss of X from GaCl2X as a radical, in the gas", "Loss of Ph from GaPhZ2 as a radical, in the gas"], "method": {"program": "The DFT code, in Gaussian basis sets, with all electrons and scalar relativity (X2C).", "structures": "Shapes, conformers and spins were searched with the learned potential OrbMol-v2. The lowest few of each spin were then relaxed in PBE0-D3(BJ), which also gave the harmonic vibrations. That used x2c-TZVPPall on C and H, and the energies' basis on other atoms.", "energies": "Single points on those structures, each with a search for lower electronic states, in x2c-TZVPPall (quadruple zeta from K on) with added diffuse functions, and with no counterpoise correction. Open shells are unrestricted, and so is a singlet where that lowers it. Each species has the spin that is lowest in ωB97M-V, which is the main method. ωB97M(2) is a double hybrid.", "CCSD(T)": "On restricted Hartree–Fock orbitals, in x2c-TZVPPall, plus MP2's change on going to x2c-QZVPPall with added diffuse functions. Hf to Hg instead have cc-pwCVTZ-PP and cc-pwCVQZ-PP, with core potentials. The valence is correlated, with any shells just under it, and the rest is frozen. It isn't extrapolated to a complete basis.", "thermal_terms": "An ideal gas at 1 bar, of rigid rotors with PBE0-D3(BJ)'s unscaled harmonic vibrations. The entropy of modes under about 100 cm⁻¹ is damped by Grimme's formula. Only one conformer counts, so entropies and free energies of floppy molecules are rough. All the methods share these terms, and the spin–orbit shift.", "charges_and_bond_orders": "Intrinsic charges and spin populations come from the DFT code's own form of intrinsic atomic orbitals, and bond orders are Wiberg–Mayer indices in similar orbitals.", "spin_orbit_coupling": "Only degenerate radicals' first-order lowering is counted, from their PBE0 orbitals, or for a free atom from the DFT code's built-in PBE atom."}, "check_against_measurements": "This reaction counts as unchecked, as the check had too few cases like it. On 36 measured main-group bond enthalpies (nearly all to H, halogens or alkyls, and none of them to Ga or In), ωB97M-V is off by a mean of 10 kJ/mol (3.1%), and passes the marks that were set beforehand.", "check_of_the_search": "Of 139 random reactions that were searched again, with 2.5 times the effort and other random starts, 0 of 263 species and 2 of 32 saddles came out over 4 kJ/mol lower. The largest fall in a barrier was 41 kJ/mol (13%). The reaction enthalpies moved by a mean of 0.1 kJ/mol (0.04%). That leaves out 1 whose repeat hadn't ended.", "products_less_reactants": {"enthalpy_at_298_K_kJ_per_mol": {"ωB97M-V": 359.3, "PBE0-D3(BJ)": 346.8, "r²SCAN-D4": 331.4, "ωB97M(2)": 368.3, "CCSD(T)": 367.3}, "agreement": "The 5 values agree on its sign. They span 37 kJ/mol, or 10% of ωB97M-V's.", "its_parts_kJ_per_mol": {"ωB97M-V electronic energy": 368.8, "spin–orbit shift": 0.0, "PBE0-D3(BJ) zero-point energy": -9.6, "heating to 298 K": 0.1}, "PBE0-D3(BJ)_entropy_at_298_K_J_per_mol_K": 186, "ωB97M-V_Gibbs_energy_at_1_bar_kJ_per_mol": {"298 K": 304, "500 K": 264, "700 K": 225}, "D3(BJ)_dispersion's_part_of_PBE0's_value_kJ_per_mol": 11.8}, "the_broken_bond_in_PBE0-D3(BJ)": {"ligand": "Ph", "distances_Å": {"Ga–C": 1.916}, "bond_order": 0.88, "relaxed_force_constant_N_per_m": 273, "ligand's_intrinsic_charge_e": -0.2, "ligand's_Bader_charge_e": -0.31, "electronic_energy_to_part_the_unrelaxed_fragments_kJ_per_mol": 366, "their_relaxation_afterwards_kJ_per_mol": {"the rest": -2, "the ligand": -9}}, "ceilings_on_the_rate": {"method": "A rough ceiling, as no path was searched: the equilibrium constant, times the rate at which the two products would rejoin if every collision of hard spheres 5 Å across did so, and at most kT/h. A barrier to rejoining, a change of spin or the need to line up makes the real rate lower, perhaps by powers of ten. It's the forward rate alone, in the high-pressure limit, so a small molecule at a reactor's pressure can be far slower, and a surface far faster. The rates aren't checked against measurements, and an error of 10 kJ/mol changes one 8-fold at 300 °C. The methods share their entropies, whose error can be tenfold too, and isn't in the spread.", "200 °C": {"log10_of_the_rate_per_s": {"ωB97M-V": -20.0, "PBE0-D3(BJ)": -18.6, "r²SCAN-D4": -16.9, "ωB97M(2)": -21.0, "CCSD(T)": -20.9}, "spread_across_methods_in_powers_of_ten": 4.1, "in_ωB97M-V": {"set_by": "the products' parting", "ΔH_kJ_per_mol": 357, "log10_of_the_prefactor_of_exp(−ΔH/RT)_per_s": 19.4}}, "300 °C": {"log10_of_the_rate_per_s": {"ωB97M-V": -13.1, "PBE0-D3(BJ)": -11.9, "r²SCAN-D4": -10.5, "ωB97M(2)": -13.9, "CCSD(T)": -13.8}, "spread_across_methods_in_powers_of_ten": 3.4, "in_ωB97M-V": {"set_by": "the products' parting", "ΔH_kJ_per_mol": 356, "log10_of_the_prefactor_of_exp(−ΔH/RT)_per_s": 19.4}}, "400 °C": {"log10_of_the_rate_per_s": {"ωB97M-V": -8.2, "PBE0-D3(BJ)": -7.2, "r²SCAN-D4": -6.0, "ωB97M(2)": -8.9, "CCSD(T)": -8.8}, "spread_across_methods_in_powers_of_ten": 2.9, "in_ωB97M-V": {"set_by": "the products' parting", "ΔH_kJ_per_mol": 355, "log10_of_the_prefactor_of_exp(−ΔH/RT)_per_s": 19.3}}}, "species": [{"species": "GaPhCl2", "name": "dichloro(phenyl)gallium", "formula": "C6H5Cl2Ga", "spin": "singlet", "starts_relaxed": {"by the learned potential": 24, "by DFT, until clearly higher": 1}, "in_PBE0-D3(BJ)": {"bonds_to_the_centre": [{"ligand": "Ph", "count": 1, "distances_Å": {"Ga–C": 1.916}, "bond_order": 0.88, "relaxed_force_constant_N_per_m": 273, "ligand's_intrinsic_charge_e": -0.2}, {"ligand": "Cl", "count": 2, "distances_Å": {"Ga–Cl": 2.128}, "bond_order": 0.98, "relaxed_force_constant_N_per_m": 240, "ligand's_intrinsic_charge_e": -0.32}], "angles_degrees": {"C–Ga–Cl": [122], "Cl–Ga–Cl": [116]}, "centre's_charge_e": {"intrinsic": 0.83, "Bader": 1.49}, "dipole_moment_D": 3.6, "highest_filled_level_eV": -7.87, "orbital_gap_eV": 6.08, "zero_point_energy_kJ_per_mol": 245.5, "entropy_at_298_K_J_per_mol_K": 404, "strongest_harmonic_infrared_bands_[cm⁻¹,km/mol]": [[413, 75], [434, 91], [719, 32], [756, 36], [1118, 27]], "atoms_Å": "Ga 0.000 0.000 0.000; C 0.477 -1.730 -2.255; C 0.878 -2.031 -3.547; C 1.348 -1.025 -4.379; C 1.417 0.284 -3.923; C 1.017 0.589 -2.631; C 0.545 -0.417 -1.788; H 0.112 -2.519 -1.608; H 0.825 -3.052 -3.906; H 1.661 -1.262 -5.389; H 1.784 1.068 -4.575; H 1.074 1.612 -2.278; Cl 0.083 1.978 0.780; Cl -0.724 -1.485 1.341"}}, {"species": "GaCl2", "name": "gallium dichloride", "formula": "Cl2Ga", "spin": "doublet", "⟨S²⟩_in_ωB97M-V": 0.754, "starts_relaxed": {"by the learned potential": 8, "by DFT, until clearly higher": 3}, "in_PBE0-D3(BJ)": {"bonds_to_the_centre": [{"ligand": "Cl", "count": 2, "distances_Å": {"Ga–Cl": 2.154}, "bond_order": 1.04, "relaxed_force_constant_N_per_m": 208, "ligand's_intrinsic_charge_e": -0.29}], "angles_degrees": {"Cl–Ga–Cl": [119]}, "centre's_charge_e": {"intrinsic": 0.58, "Bader": 1.1}, "centre's_intrinsic_spin_population": 0.69, "dipole_moment_D": 1.74, "highest_filled_level_eV": -7.15, "orbital_gap_eV": 2.98, "zero_point_energy_kJ_per_mol": 5.3, "entropy_at_298_K_J_per_mol_K": 302, "strongest_harmonic_infrared_bands_[cm⁻¹,km/mol]": [[113, 4], [363, 22], [412, 102]], "atoms_Å": "Ga 0.000 0.000 0.000; Cl -2.016 -0.518 0.554; Cl 1.107 -1.304 -1.309"}}, {"species": "Ph", "name": "phenyl radical", "formula": "C6H5", "smiles": "[c]1ccccc1", "spin": "doublet", "⟨S²⟩_in_ωB97M-V": 0.759}], "run_times": ["search over shapes, conformers and spins, with the learned potential OrbMol-v2, 3 runs (3 to 14 atoms): 12 to 87 s each on 4 vCPUs (AMD EPYC).", "PBE0-D3(BJ) relaxations and vibrations, in the DFT code (14 atoms): 232 s on 8 vCPUs (AMD EPYC).", "single points in four functionals, with PBE0's charges and bond orders, in the DFT code (14 atoms): 134 s on 8 vCPUs (AMD EPYC).", "PBE0-D3(BJ) relaxations and vibrations, in the DFT code, 2 runs (3 to 11 atoms): 28 to 71 s each on 4 vCPUs (AMD EPYC).", "single points in four functionals, with PBE0's charges and bond orders, in the DFT code, 2 runs (3 to 11 atoms): 21 to 41 s each on 4 vCPUs (AMD EPYC).", "CCSD(T) in a triple-zeta basis, and MP2 in a quadruple-zeta one, in the DFT code, 2 runs (11 to 14 atoms): 76 to 384 s each on 16 vCPUs (AMD EPYC).", "CCSD(T) in a triple-zeta basis, and MP2 in a quadruple-zeta one, in the DFT code (3 atoms): 15 s on 4 vCPUs (AMD EPYC).", "PBE0-D3(BJ) single points of the two unrelaxed fragments, in the DFT code (3 atoms): 9 s on 4 vCPUs (AMD EPYC)."]}